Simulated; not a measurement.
{"formula": "Y2Hf2O7", "space_group": "Fd-3m", "property": "band gap under pressure", "method": {"name": "r²SCAN, from cells of slightly less and more volume with the shape and atoms relaxed, at 0 K", "program": "dft", "known_error": "In our tests of r²SCAN on nine mostly stiff crystals without moments, the gap's dE/d ln V was on average 1.0 eV from the measured one and its dE/dP 7 meV per GPa, though a soft crystal's error per GPa can be many times that."}, "notes": ["The slopes leave out spin–orbit coupling, which can change them.", "The remaining notes are on the crystal's structure and ground state.", "The gap in r²SCAN is typically 20 to 30% too narrow, by our tests."], "structure": {"origin_choice": 2, "cell": {"a": 10.457}, "sites": [["Y", "16c", 0, 0, 0], ["Hf", "16d", 0.5, 0.5, 0.5], ["O", "8a", 0.125, 0.125, 0.125], ["O", "48f", 0.4117, 0.125, 0.125]], "relaxed_in": "r²SCAN", "starting_structure": "a calculated one from the Materials Project"}, "values": {"gap_slope_with_pressure_meV_per_GPa": -15.1, "gap_slope_with_log_volume_eV": 2.76, "least_direct_gap_slope_with_log_volume_eV": 2.76, "hydrostatic_bulk_modulus_GPa": 182}, "ground_state": {"method": "r²SCAN", "program": "dft", "energy_above_hull_meV_per_atom": 34, "band_gap_eV": 3.76, "band_gap_with_spin_orbit_eV": 3.69, "magnetic_order": "none"}, "notes_on_the_results": {"notes": ["With 2% less and more volume (steps of 0.02 in ln V), and the shape and atoms relaxed, the pressure changes by +3.80 and −3.50 GPa, which is a bulk modulus of 182 GPa.", "The r²SCAN gap changes by −58 meV when squeezed and by +53 meV when stretched, so dE/d ln V is 2.76 eV and dE/dP is −15.1 meV per GPa.", "The gap stays direct, so the least direct gap has nearly the same slope."]}, "run_times": {"this_property": ["r²SCAN relaxation in a fixed cell, 3 runs (22 atoms, 5×5×5 k-mesh): from 8 s (1 step) to 12 s (3 steps) on 16 vCPUs (AMD EPYC), summing to 29 s.", "r²SCAN single point with band energies, 3 runs (22 atoms, 3×3×3 k-mesh, bands at 8 k-points): 9 to 10 s each on 4 vCPUs (AMD EPYC), summing to 28 s.", "Together these used 9.6 vCPU-minutes."]}}